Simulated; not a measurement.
{"formula": "NiRu2Pt8", "space_group": "C2/m", "property": "plasma frequency and Fermi velocity", "method": {"name": "r²SCAN", "program": "The DFT code and BoltzTraP2 26.3.1", "known_error": "In our tests on 28 metals, its plasma frequencies missed the measured ones by 13% in the median and were mostly too high, most of all in the magnets Fe and FeSn, at 1.7 and 2.6 times the measured."}, "notes": ["BoltzTraP2 interpolated the bands from 7676 irreducible k-points. The sums over the Fermi surface are at 300 K, without spin–orbit coupling. The plasma frequency is Drude's, unscreened. All electrons are taken to have one mean free path λ, which isn't calculated. Correlations that make electrons heavier are left out.", "These are the figures of the magnetic order that is given, and can change much with that order.", "The remaining notes are on the crystal's structure and ground state.", "The magnetic orders were compared without spin–orbit coupling, which is strong on Ru, and can change which is lowest.", "r²SCAN can give a metal moments that are too large, or that the real one lacks, and can choose the wrong order."], "structure": {"cell": {"a": 13.974, "b": 3.879, "c": 6.157, "beta": 105.11}, "sites": [["Ni", "2a", 0, 0, 0], ["Ru", "4i", 0.2731, 0, 0.3717], ["Pt", "4i", 0.093, 0, 0.4521], ["Pt", "4i", 0.181, 0, 0.9174], ["Pt", "4i", 0.3628, 0, 0.8111], ["Pt", "4i", 0.4529, 0, 0.2664]], "relaxed_in": "r²SCAN", "starting_structure": "a calculated one from the Alexandria database"}, "values": {"plasma_frequency_eV": 3.97, "rms_fermi_velocity_1e5_m_per_s": 2.77, "resistivity_times_mean_free_path_1e-16_ohm_m2": 9.78, "lowest_plasma_frequency_eV": 3.66, "highest_plasma_frequency_eV": 4.18, "resistivity_times_mean_free_path_along_best_axis_1e-16_ohm_m2": 8.75, "resistivity_times_mean_free_path_along_worst_axis_1e-16_ohm_m2": 11.2, "spin_polarisation_of_current_percent": -6}, "ground_state": {"method": "r²SCAN", "program": "dft", "energy_above_hull_meV_per_atom": 30, "magnetic_order": "ferromagnetic"}, "notes_on_the_results": {"notes": ["The plasma frequency is 4.18 eV along b, 4.04 at 10° from c and 3.66 at 10° from the normal to the bc plane, with a root mean square of 3.97.", "The resistivity times λ is 8.75 × 10⁻¹⁶ Ω m² along b, 9.65 at 15° from c and 11.2 at 15° from the normal to the bc plane, with a harmonic mean of 9.78.", "The mean plasma frequency is 2.72 eV for the majority spin and 2.89 eV for the minority spin, which add in squares. In these sums the two spins have 0.62 and 0.52 states per eV and atom, with root-mean-square velocities of 2.57 and 2.99 × 10⁵ m/s. With one relaxation time, the current's spin polarisation is 6%, in favour of the minority spin."]}, "run_times": {"this_property": ["r²SCAN single point with band energies, 34 runs (11 atoms, 640 k-points, spin-polarised): from 34 s (bands at 316 k-points) to 2.3 min (bands at 320 k-points) on 16 vCPUs, summing to 37 min.", "BoltzTraP2, band interpolation and Boltzmann transport, 4 runs (11 atoms): from 5 s (21 bands, 128 irreducible k-points) to 46 s (21 bands, 2,740 irreducible k-points) on 4 vCPUs (AMD EPYC), summing to 66 s.", "BoltzTraP2, band interpolation and Boltzmann transport (11 atoms, 21 bands, 7,676 irreducible k-points): 3.5 min on 32 vCPUs (AMD EPYC).", "Together these used 12 vCPU-hours."]}}